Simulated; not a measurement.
{"formula": "Cs4Ag6S5", "space_group": "P31m", "property": "Bader charges", "method": {"name": "r²SCAN+rVV10, with Bader's analysis of the density", "program": "our DFT code", "known_error": "In our tests on over 100 crystals, our DFT code's and VASP's mean charges of an element differed by 0.01 e in the median, and by about 0.3 e at most, in perchlorates, where our DFT code's match a calculation with all the electrons."}, "notes": ["Sites are numbered by element in the order of the structure's list, and are given only where an element's atoms differ by 0.05 e or more.", "A Bader charge is not an oxidation state: in a salt it's usually smaller, and in an alloy it also counts how the atoms share the space.", "Our own script averages the atoms' charges, and gives any maximum of the density on a bond between two like atoms of a non-metal or metalloid to those atoms.", "The remaining notes are on the crystal's structure and ground state.", "r²SCAN+rVV10 puts Cu's and Ag's filled d levels too high, so such a compound's gap is typically 0.6 to 1.1 eV too narrow, and can close."], "values": {"mean_charges_e": {"Cs": 0.8, "Ag": 0.19, "S": -0.87}, "charges_of_unlike_sites_e": {"S1": -0.78, "S2": -0.93}, "mean_basin_volumes_Å3": {"Cs": 39.2, "Ag": 28.0, "S": 32.3}}, "structure": {"cell": {"a": 9.897, "c": 5.731}, "sites": [["Cs", "1a", 0, 0, 0], ["Cs", "3c", 0.3806, 0, 0.3827], ["Ag", "6d", 0.1701, 0.6998, 0.8509], ["S", "2b", "1/3", "2/3", 0.1183], ["S", "3c", 0.7302, 0, 0.5968]], "relaxed_in": "r²SCAN+rVV10", "starting_structure": "a calculated one from the Open Quantum Materials Database"}, "ground_state": {"method": "r²SCAN+rVV10", "program": "our DFT code", "energy_above_hull_meV_per_atom": 22, "magnetic_order": "none"}, "run_times": {"this_property": ["Our DFT code, r²SCAN+rVV10 single point with Bader charges (15 atoms, 112 k-points): 10 s on 16 vCPUs (AMD EPYC)."]}}